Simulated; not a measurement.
{"formula": "Li2EuGeS4", "space_group": "I-42m", "property": "surface energy and band edges", "of": {"face": "(1 0 0)", "termination": "2 S, with Li2EuGe at 1.29 Å beneath it as cut"}, "method": {"name": "r²SCAN on a slab, with HSE06 for the band edges that are marked so", "program": "our DFT code", "known_error": "Magnets with a gap are untested, and on ten faces of other crystals ionisation energies were on average 0.8 eV too low in r²SCAN and 0.4 eV off in HSE06, and up to 1.7 and 1.1 too low."}, "notes": ["The slab was started in the crystal's magnetic order, and no other was tried at the face.", "The band edges are the crystal's own, and leave out the face's states in the gap.", "The moments are sizes, for each element's outermost atoms, however deep those lie. Each is within a sphere whose radius is about 0.4 of its atom's shortest bond, so a change in that bond at the face changes the value by that alone.", "The cut breaks 8.0 Eu–S (3.07 Å) and 8.0 Li–S (2.45 Å) bonds per nm², for the two new faces together.", "The slab's atoms weren't shaken in DFT, so any distortion that orders the orbitals at the face may have been missed. In our tests with a U on six faces whose ions have a choice of orbitals, shaking lowered two surface energies, by 12 and 23%.", "The slab is bare and stoichiometric. A learned potential (PET-OMat) chose its cut and starting positions, from which r²SCAN relaxed it, with its middle held. A reconstruction may have been missed.", "The remaining notes are on the crystal's structure and ground state.", "r²SCAN can make the volume of a compound of divalent Eu 5% too small.", "r²SCAN puts europium's filled 4f states too high, so the real gap may be much wider than r²SCAN's.", "r²SCAN can choose the wrong magnetic order, or give one to a crystal that really has none."], "caution": "The crystal's structure or ground state is in some doubt; see the notes after the results.", "structure": {"cell": {"a": 6.539, "c": 7.691}, "sites": [["Li", "4d", 0, 0.5, 0.25], ["Eu", "2a", 0, 0, 0], ["Ge", "2b", 0, 0, 0.5], ["S", "8i", 0.1973, 0.1973, 0.336]], "relaxed_in": "r²SCAN", "starting_structure": "a measured one from the Crystallography Open Database", "slab": {"atoms": 48, "thickness_A": 19.6, "surface_cell": {"a": 6.54, "b": 7.69, "gamma": 90.0}}}, "values": {"surface_energy_J_per_m2": 0.5, "ionisation_energy_eV": 4.69, "electron_affinity_eV": 4.32, "ionisation_energy_hse06_eV": 6.25, "electron_affinity_hse06_eV": 4.12, "gap_at_face_eV": 0.21, "filled_surface_states_above_valence_top_eV": 0.15, "tensile_surface_stress_averaged_over_directions_N_per_m": 0.8, "outer_atoms_move_out_from_slab_middle_A": {"S": 0.09}, "moment_within_spheres_of_topmost_atoms_μB": {"Eu": 6.86}, "their_moment_within_spheres_in_the_crystal_μB": {"Eu": 6.87}}, "ground_state": {"method": "r²SCAN", "program": "our DFT code", "energy_above_hull_meV_per_atom": 0, "magnetic_order": "antiferromagnetic", "kind_of_order_is_decided_in_this_method": false}, "notes_on_the_results": {"notes": ["The band edges in HSE06 rest on its gap for the crystal, of 2.13 eV. With divalent europium this gap depends on the code: VASP's is usually about 0.3 eV narrower than our DFT code's.", "The remaining notes are on the crystal's structure and ground state.", "The magnetic order is undecided, since the lowest states are too close to rank with confidence."]}, "run_times": {"this_property": ["The learned potential PET-OMat, first guess at the structure, which DFT may not use (16 atoms): 8 s on 4 vCPUs (Intel Xeon).", "The learned potential PET-OMat, screening and relaxations of candidate slabs, 3 runs (at most 96 atoms): from 89 s (1 face) to 10 min (13 faces) on 16 vCPUs (AMD EPYC), summing to 13 min.", "Our DFT code, r²SCAN relaxation in a fixed cell, 6 runs (spin-polarised, cell with vacuum): from 61 s (48 atoms, 9 k-points, 5 steps) to 4.4 min (80 atoms, 12 k-points, 5 steps) on 16 vCPUs (AMD EPYC), summing to 11 min.", "Our DFT code, r²SCAN single point, 9 runs (spin-polarised, cell with vacuum): from 28 s (48 atoms, 6 k-points) to 3.4 min (80 atoms, 15 k-points) on 16 vCPUs (AMD EPYC), summing to 11 min.", "Our DFT code, r²SCAN single point, 3 runs (16 atoms, spin-polarised): from 36 s (128 k-points) to 51 s (120 k-points) on 4 vCPUs (AMD EPYC), summing to 2.2 min.", "Our DFT code, r²SCAN single point with band energies, 3 runs (spin-polarised, cell with vacuum): from 2.2 min (48 atoms, 20 k-points, bands at 20 k-points) to 5.4 min (80 atoms, 15 k-points, bands at 17 k-points) on 16 vCPUs (AMD EPYC), summing to 11 min.", "Our DFT code, r²SCAN single point with band energies, 2 runs (16 atoms, bands at 1 k-point, spin-polarised): 19 s (32 k-points) and 20 s (64 k-points) on 4 vCPUs (AMD EPYC).", "Our DFT code, HSE06 single point (16 atoms, 32 k-points, spin-polarised): 16 s on 16 vCPUs (AMD EPYC).", "Our DFT code, HSE06 single point, 3 runs (spin-polarised, cell with vacuum): from 4.1 min (48 atoms, 6 k-points) to 4.4 min (32 atoms, 9 k-points) on 16 vCPUs (AMD EPYC), summing to 13 min.", "Together these used 16 vCPU-hours.", "These runs were for 3 cuts of its faces together."]}}